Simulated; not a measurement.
{"formula": "Ni3MnTe8", "space_group": "C2/m", "property": "magnetic ground state among collinear orders", "method": {"name": "r²SCAN+rVV10", "program": "dft", "known_error": "On metals of V to Ni other than oxides and halides in our tests, it told rightly whether a magnet has a net moment or is an antiferromagnet in 82 of 96, made strong magnets' net moments 14% too large on average, and gave moments to 13 of 22 that have no magnetic order. Its competing phases and elements may have used any of our builds. Put on one zero, their energies agreed within 0.13 meV per atom in nine of ten, but about one magnetic run in fifty ended in another state."}, "notes": ["The moments are spins alone, and a site's is that within a sphere whose radius is about 0.4 of its atom's shortest bond.", "A label such as Ni1 counts that element's sites, in the structure's order.", "The values with spin–orbit coupling rest on a further run, with no atom moved and the spins started along c. All the others leave it out.", "Plain r²SCAN's moments in the antiferromagnetic metals that we tested were about right where the measured ones are large, but 1 to 2 μB too high where those are about 2 μB or less. Plain r²SCAN also gives moments, small or large, to many metals that have no magnetic order."], "caution": "Some of these results are doubtful; see the notes after them.", "values": {"magnetic_order": "antiferromagnetic", "kind_of_order_is_decided_in_this_method": true, "net_moment_μB_per_formula_unit": 0.0, "site_moments_μB": {"Ni1": [0.22, -0.22], "Mn": [3.47, -3.47], "Te2": [0.07, -0.07], "Te3": [0.05, -0.05]}, "with_spin_orbit": {"sizes_of_spin_moments_μB": {"Ni": {"from": 0.0, "to": 0.29}, "Mn": 3.48}}, "without_it_on_the_same_k_points": {"sizes_of_spin_moments_μB": {"Ni": {"from": 0.0, "to": 0.27}, "Mn": 3.47}}, "list_of_orders": [{"order": "the ground state's order (spins opposed in all of the Mn–Mn pairs at 6.67 Å and all at 7.75 Å)", "energy_meV_per_magnetic_atom": -0.7}, {"order": "parallel spins", "energy_meV_per_magnetic_atom": 0}, {"order": "spins opposed in half of the Mn–Mn pairs at 6.67 Å and all at 7.75 Å", "energy_meV_per_magnetic_atom": 1.0}, {"order": "spins opposed in all of the Mn–Mn pairs at 6.67 Å and none at 7.75 Å", "energy_meV_per_magnetic_atom": 4.2}]}, "structure": {"cell": {"a": 10.855, "b": 7.759, "c": 8.626, "beta": 128.92}, "sites": [["Ni", "2a", 0, 0, 0], ["Ni", "4f", 0.25, 0.25, 0.5], ["Mn", "2b", 0, 0.5, 0], ["Te", "4i", 0.048, 0, 0.3354], ["Te", "4i", 0.4499, 0, 0.6555], ["Te", "8j", 0.211, 0.2427, 0.1697]], "relaxed_in": "r²SCAN+rVV10", "starting_structure": "a calculated one from the Alexandria database"}, "ground_state": {"method": "r²SCAN+rVV10", "program": "dft", "energy_above_hull_meV_per_atom": 30}, "notes_on_the_results": {"notes": ["By their coarse meshes of k-points, the list's energies can be several meV off.", "Spins are opposed in all of the Mn–Mn pairs at 6.67 Å and in 2/3 at 7.75 Å. The spins form alternating (100) layers, 4.2 Å apart. With its spins parallel, the net moment is 3.51 μB per formula unit, which counts the spin outside the spheres too.", "This is the lowest state found from six collinear starts. The list's distances and energies, per Mn, are from rougher runs with fewer k-points, on the structure relaxed from parallel spins. With the two compared states relaxed and with the full k-points, this state lies 4.5 meV per Mn below parallel spins. The list leaves out further states, from +11.5 up."]}}